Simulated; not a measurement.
{"formula": "Ba2SeS", "space_group": "R-3m", "property": "effective masses", "method": {"name": "r²SCAN+rVV10 without spin–orbit coupling or phonons, as the bare bands' conductivity masses, averaged over each edge's carriers at 300 K", "program": "The DFT code and BoltzTraP2 26.3.1", "known_error": "In our tests against HSE06 with spin–orbit coupling, r²SCAN's mean masses were 8% off for the electrons of 12 semiconductors and 13% off for the holes of nine, which were mostly too light."}, "notes": ["A carrier's mass is the harmonic mean over directions.", "The distance to the next band is the least at one k-point, among the states within 0.1 eV of the edge.", "Spin–orbit coupling splits a degenerate valence top, and can make the holes' density-of-states mass lighter.", "Coordinates of k are in the reciprocal axes of the conventional cell.", "The remaining notes are on the crystal's structure and ground state.", "The gap in r²SCAN+rVV10 is typically 20 to 30% too narrow, by our tests."], "values": {"electron_mass_mₑ": 0.43, "electron_density_of_states_mass_mₑ": 1.1, "effective_density_of_conduction_states_at_300_K_per_cm3": 2.7e+19, "conduction_bottom_at": "zone-boundary point k = (0, 0.5, 1)", "distance_to_the_next_conduction_band_eV": 2.8, "hole_mass_mₑ": 0.96, "hole_masses_by_direction_mₑ": {"in the ab plane": 0.98, "along c": 0.94}, "hole_density_of_states_mass_mₑ": 2.0, "effective_density_of_valence_states_at_300_K_per_cm3": 7e+19, "valence_top_at": "Γ", "distance_to_the_next_valence_band_eV": 0.0}, "structure": {"cell": {"a": 4.595, "c": 22.526}, "sites": [["Ba", "6c", 0, 0, 0.2473], ["Se", "3a", 0, 0, 0], ["S", "3b", 0, 0, 0.5]], "relaxed_in": "r²SCAN+rVV10", "starting_structure": "a calculated one from the Alexandria database"}, "ground_state": {"method": "r²SCAN+rVV10", "program": "dft", "energy_above_hull_meV_per_atom": 4, "magnetic_order": "none"}, "notes_on_the_results": {"notes": ["Two bands meet at the valence top."]}, "run_times": {"this_property": ["r²SCAN+rVV10 single point with band energies, 4 runs (4 atoms, 64 k-points): from 7 s (bands at 48 k-points) to 14 s (bands at 253 k-points) on 4 vCPUs (AMD EPYC), summing to 44 s.", "r²SCAN+rVV10 single point with band energies, 2 runs (4 atoms, 64 k-points, bands at 320 k-points): 8 to 9 s each on 16 vCPUs (AMD EPYC).", "BoltzTraP2, band interpolation and Boltzmann transport (4 atoms, 4 bands, 758 irreducible k-points): 29 s on 4 vCPUs (AMD EPYC).", "Together these used 9.4 vCPU-minutes."]}}